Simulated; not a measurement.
{"property": "XPS core-level shifts at a defect", "host": "wurtzite BeO", "formula": "BeO", "space_group": "P6_3mc", "defect": "B on a site of Be next to F on a site of O", "symbol": "B_Be–F_O(-2)", "charge": -2, "series": ["Core-level shifts of F in wurtzite BeO", "Core-level shifts of B in wurtzite BeO", "Core-level shifts of the host's atoms around a guest on a site of Be next to F on a site of O in wurtzite BeO"], "method": "Every value is calculated by DFT, and not measured, in the plane-wave PAW program VASP 6.6.1. The cell has 224 sites, on a lattice from r²SCAN in our DFT code, with one mean-value k-point, a cutoff of 410 eV and the PAW files B_GW, Be_GW, F and O. The start is the lowest state of this charge in an earlier search of many sites, shapes and spins, in r²SCAN and HSE06. Its relaxation is in the meta-GGA r²SCAN, as a closed shell. That state's bonds, charges and core levels are used to choose at most three atoms, within 5.5 Å of the defect. On that structure, r²SCAN, the screened hybrid HSE06 and the GGA PBEsol give each one's binding energy as the difference of two total energies (ΔSCF), without and with a whole core hole. Its electron leaves the cell, the valence electrons relax, and the atoms and the other core electrons are held. The hole has no spin, and there is no spin–orbit coupling. Such an energy holds a constant of the PAW file, so only its shift is given, from a reference in the same supercell. Our own code aligns each cell with the perfect one by its far atoms' core levels, and takes out the potential of a charged defect's images, as Kumagai and Oba's point charges (Phys. Rev. B 89, 195205) in the crystal's calculated static permittivity. Bader charges are from critic2, with the smooth valence density summed in the whole density's basins, so they can differ from all-electron ones. The warm-ups start from neutral atoms' density, which in a charged cell draws a harmless warning from VASP's mixer (BRMIX).", "definitions": "A positive shift is to a higher binding energy. It's that between two peaks of one sample, with one Fermi level, in the limit of few defects. A defect that moves the Fermi level also moves all the peaks together, which isn't counted. A charged defect's own potential is counted, with no screening by free carriers or by a nearby defect of the other sign. The initial-state part is from the Kohn–Sham core level in the ground state, and the screening part is the rest, which is negative where the electrons screen the hole better than at the reference. The final state is the one that an SCF with a closed shell reached, and there are no satellites, widths or intensities. Few atoms lie beside a dilute defect, so a shift doesn't show that its peak could be seen. A small v is a vacancy.", "lab_check": "This method missed its lab check, whose mark was a mean miss of 25%. On 36 shifts of a host's atom with one or two known bonds changed, r²SCAN's mean miss was 0.63 eV, or 56% of the measured shifts' mean size (59% in HSE06 and 52% in PBEsol). Of the 34 that were measured at 0.3 eV or more, it gave 33 the right sign and 1 almost no shift, but it gave the smaller shift of Si–H in silicon the wrong sign. All are lines of O, C, Si, Ge or As, so no metal's line was checked, and none was measured at a lone defect in a bulk crystal. They are of the same bond at a surface, at an interface or in a film, where its strain, screening and charge differ. Our shift was too large in 13 of the 14 where our defect was charged (mostly O–H), and too small in 15 of the 22 where it was neutral. On 6 shifts between two forms of a guest, mostly in heavily doped or implanted samples, r²SCAN's mean miss was 2.55 eV (89%), with every sign right. Most of that miss is from two shifts in SiO₂ between forms of opposite charge, which it made about 2.5 times too large.", "known_error": "In our tests in r²SCAN, a cell about twice as large moved 35 shifts at 16 charged defects by a mean 0.02 eV (1.5% of their mean size) and at most 0.08, and 12 shifts at 6 neutral ones by a mean 0.04 eV (6%) and at most 0.15, at a deep defect in silicon. A cutoff of 600 eV with harder PAW files for the light elements moved 20 shifts by a mean 0.01 eV (0.7%). Like atoms' core levels in the perfect cells differ by up to 0.04 eV, and mostly by under 0.01, so a shift of under 0.1 eV means little. Searching 61 defects again, with three times the random moves, found a lower state at 7 of their 183 stable charges (4%).", "notes": ["In our test on one pair of gas molecules, the frozen core of this PAW file for B made the B 1s shift 7% larger than all-electron ΔSCF's in PySCF.", "For Be 1s, r²SCAN's initial-state shifts are rough, and so are its screening parts. The whole shifts aren't affected."], "lines": [{"line": "F 1s", "atom": "F1", "which": "the defect's own F", "neighbours_in_r²SCAN": "3 Be at 1.54 to 1.73 Å", "Bader_charge_in_r²SCAN_e": -0.95, "against": "the line of F_O(+1) in the same crystal", "shift_eV": {"r²SCAN": -3.43, "HSE06": -3.4, "PBEsol": -3.32}, "agreement_between_methods": "The three methods agree on the sign. They span 0.11 eV, or 3% of their mean size.", "parts_in_r²SCAN_eV": {"initial_state": -3.48, "screening": 0.05}, "alignment_and_images_included_in_r²SCAN_eV": -1.45, "reference_sites_in_r²SCAN": [{"neighbours": "4 Be at 1.80 to 1.89 Å", "Bader_charge_e": -0.95}]}, {"line": "B 1s", "atom": "B2", "which": "the defect's own B", "neighbours_in_r²SCAN": "1 O at 1.46 Å and 4 Be at 1.90 to 2.02 Å", "Bader_charge_in_r²SCAN_e": -0.68, "against": "the line of B_Be(+1) in the same crystal", "shift_eV": {"r²SCAN": -7.56, "HSE06": -7.34, "PBEsol": -7.05}, "agreement_between_methods": "The three methods agree on the sign. They span 0.51 eV, or 7% of their mean size.", "parts_in_r²SCAN_eV": {"initial_state": -6.51, "screening": -1.05}, "alignment_and_images_included_in_r²SCAN_eV": -1.46, "reference_sites_in_r²SCAN": [{"neighbours": "4 O at 1.51 Å", "Bader_charge_e": 2.37}]}, {"line": "Be 1s", "atom": "Be6", "which": "the Be whose bonds the defect changes most, or one of several such, which is on or near a site of its own, 1.7 Å from the nearest part of the defect", "neighbours_in_r²SCAN": "2 O at 1.65 to 1.67 Å, 1 F at 1.73 Å and 1 B at 1.90 Å", "Bader_charge_in_r²SCAN_e": 1.68, "against": "the line of Be in the perfect crystal", "shift_eV": {"r²SCAN": -2.03, "HSE06": -1.95, "PBEsol": -1.95}, "agreement_between_methods": "The three methods agree on the sign. They span 0.08 eV, or 4% of their mean size.", "alignment_and_images_included_in_r²SCAN_eV": -0.94, "reference_sites_in_r²SCAN": [{"neighbours": "4 O at 1.64 to 1.65 Å", "Bader_charge_e": 1.72}]}], "structure_in_r²SCAN": {"shape": "One F lies 0.79 Å from a 4-fold site of O, with 3 Be at 1.54 to 1.73 Å. One B lies 0.81 Å from a 4-fold site of Be, with 1 O at 1.46 Å and 4 Be at 1.90 to 2.02 Å. Those two atoms are 2.26 Å apart. Of the host's other atoms, these have drawn together: Be–Be from 2.69 to 2.05 Å. Of the host's other atoms, these have drawn apart: Be–O from 1.64 to 2.54 Å and O–Be from 1.64 to 2.33 Å.", "largest_force_eV_per_Å": 0.02, "triplet_above_the_closed_shell_at_this_structure_and_k_point_eV": 1.41, "nearest_and_most_shifted_atoms": {"columns": "atom, x, y and z (Å from the defect's middle), Bader charge (e), and initial-state shift (eV; B 1s, Be 1s, F 1s and O 1s) from its own site in the perfect crystal, or for one of the defect's own atoms from its reference", "rows": ["F1 0.658 -0.472 -0.789 -0.95 -3.48", "B2 -0.658 0.472 0.789 -0.68 -6.51", "O3 -1.282 0.705 2.087 -1.72 -0.42", "Be4 0.190 -0.159 -2.224 +1.72 -0.78", "Be5 1.283 0.686 0.294 +1.72 -0.66", "Be7 -0.021 2.264 0.352 +1.67 -2.44", "Be8 0.202 -0.230 2.480 +1.72 -0.45", "O9 0.128 -1.741 -2.608 -1.72 -1.12", "O10 2.894 -0.142 -0.301 -1.71 -1.59", "O11 1.525 0.686 -2.604 -1.72 -1.08", "O12 1.605 -2.556 -0.337 -1.69 -2.19", "O13 -2.692 -0.157 -0.363 -1.67 -2.19", "O14 -1.312 2.447 -0.454 -1.67 -2.69", "Be15 1.491 -2.470 -1.925 +1.72 -1.07", "Be16 2.828 -0.118 -1.936 +1.72 -0.89", "Be17 -2.565 3.025 0.193 +1.72 -1.50", "O18 0.140 4.700 -0.361 -1.69 -2.36"]}, "references": {"B_Be(+1)": "One B lies on a 4-fold site of Be, with 4 O at 1.51 Å.", "F_O(+1)": "One F lies on a 4-fold site of O, with 4 Be at 1.80 to 1.89 Å."}, "primitive_cell_Å": ["2.6907 0.0000 0.0000", "-1.3454 2.3303 0.0000", "0.0000 0.0000 4.3706"], "supercell_matrix": [[-3, -5, 1], [-5, -3, -1], [4, 1, -2]], "nearest_image_Å": 12.5}, "run_times": ["r²SCAN relaxation in VASP, with core levels and a triplet's single point, 3 runs (224 atoms): 412 to 848 s each on 16 vCPUs (AMD EPYC).", "r²SCAN relaxation of the perfect cell in VASP, with core levels (224 atoms): 248 s on 16 vCPUs (AMD EPYC).", "r²SCAN single point in VASP, and its Bader charges in critic2, 4 runs (224 atoms): 207 to 473 s each on 16 vCPUs (AMD EPYC, Intel Xeon).", "r²SCAN single points without a core hole and with each, in VASP, from a semilocal warm-up, 5 runs (224 atoms): 400 to 1,006 s each on 16 vCPUs (AMD EPYC, Intel Xeon).", "HSE06 single point without a core hole, in VASP, from a semilocal warm-up, 4 runs (224 atoms): 549 to 906 s each on 16 vCPUs (AMD EPYC, Intel Xeon).", "HSE06 single point with a core hole, in VASP, from a semilocal warm-up, 7 runs (224 atoms): 625 to 1,015 s each on 16 vCPUs (AMD EPYC, Intel Xeon).", "PBEsol single points without a core hole and with each, in VASP, from a semilocal warm-up, 5 runs (224 atoms): 211 to 659 s each on 16 vCPUs (AMD EPYC).", "PBEsol single point without a core hole, in VASP, from a semilocal warm-up (224 atoms): 63 s on 16 vCPUs (AMD EPYC)."]}